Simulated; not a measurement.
{"formula": "Cu4ZrS4", "space_group": "I-42m", "property": "electronic permittivity and Born charges", "method": {"name": "HSE06 perturbation theory, with the ions held, on the structure from r²SCAN", "program": "dft", "known_error": "In our tests of HSE06 on 19 crystals without moments, the electronic permittivity was typically 2% from the measured one, and at worst 35% too low."}, "notes": ["The indices and the reflectance, at normal incidence, hold well below the gap and above the vibrations, and the polarisability is by Clausius and Mossotti's relation. A single permittivity is a mean over directions, and the single index and the reflectance follow from the mean electronic permittivity. The principal indices are listed lowest first, and the birefringence is their spread.", "Tensors have x along a and y in the plane of a and b, and a Born tensor is that of the atom at its site's listed position, with a row for each direction of the field. An element's sites are numbered in the structure's order.", "The structure's stability wasn't tested in HSE06.", "The remaining notes are on the crystal's structure and ground state.", "r²SCAN puts Cu's and Ag's filled d levels too high, so such a compound's gap is typically 0.6 to 1.1 eV too narrow, and can close."], "values": {"electronic_permittivity": 6.83, "refractive_index": 2.61, "principal_refractive_indices": [2.588, 2.626, 2.626], "birefringence": 0.038, "reflectance_below_the_gap": 0.199, "electronic_polarisability_Å3_per_formula_unit": 26.0, "electronic_permittivity_tensor": [[6.9, 0, 0], [0, 6.9, 0], [0, 0, 6.7]], "born_charges_e": [{"site": "Cu1", "mean": 0.52, "tensor": [[0.72, 0, 0], [0, 0.2, 0], [0, 0, 0.65]]}, {"site": "Cu2", "mean": 0.78, "tensor": [[0.85, -0.02, 0], [-0.02, 0.85, 0], [0, 0, 0.64]]}, {"site": "Zr", "mean": 3.07, "tensor": [[3.12, 0, 0], [0, 3.12, 0], [0, 0, 2.96]]}, {"site": "S", "mean": -1.42, "tensor": [[-1.43, -0.47, -0.5], [-0.47, -1.43, -0.5], [-0.4, -0.4, -1.39]]}]}, "structure": {"cell": {"a": 5.545, "c": 10.742}, "sites": [["Cu", "4c", 0, 0.5, 0], ["Cu", "4e", 0, 0, 0.2608], ["Zr", "2a", 0, 0, 0], ["S", "8i", 0.2486, 0.2486, 0.3719]], "relaxed_in": "r²SCAN", "starting_structure": "a calculated one, made by putting other elements into a structure from the Materials Project or the Crystallography Open Database and relaxing it with the learned potential PET-OMat"}, "ground_state": {"method": "r²SCAN", "program": "dft", "energy_above_hull_meV_per_atom": 59, "magnetic_order": "none"}, "run_times": {"this_property": ["HSE06 single point (9 atoms, 32 k-points): 20 s on 16 vCPUs (Intel Xeon).", "HSE06 DFPT permittivity and Born charges with their ground state (9 atoms, 32 k-points, further k-points of its own for the field's response): 80 s on 16 vCPUs (Intel Xeon).", "Together these used 27 vCPU-minutes."]}}